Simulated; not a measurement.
{"material": "amorphous Hf₄₇Si₃₁Zr₁₃Mg₉ oxide", "nominal_atomic_percent": {"Hf": 16.15, "Mg": 3.09, "O": 65.64, "Si": 10.65, "Zr": 4.47}, "how_its_cells_were_made": "The learned potential PET-MAD-S 1.6 cooled 6 melts of about 99 atoms (starting temperature 3900 to 4400 K) at 86 to 97 K/ps, with its pressure corrected to DFT's, to 45% of their starting temperature, and then to 300 K in a few ps. VASP, in r²SCAN+rVV10 without spin, then relaxed each glass's atoms and volume at 0 K. Springs kept the hot anions from pairing. So fast a quench leaves more disorder than a real glass has, and the composition may really crystallise or unmix.", "cell": "Number 1 of 6. One cell's values scatter about the glass's.", "atoms_in_the_cell": {"Hf": 16, "Mg": 3, "O": 65, "Si": 11, "Zr": 4}, "structure": {"method": "A learned potential's quench, last relaxed in r²SCAN+rVV10 by our DFT code.", "cubic_cell_side_angstrom": 10.692, "positions_angstrom": {"Hf": [[3.23, 5.2, 2.43], [10.01, 5.98, 2.43], [1.78, 3.88, 7.92], [10.34, 8.82, 0.08], [0.62, 6.77, 7.51], [0.69, 2.94, 2.85], [7.61, 2.75, 7.74], [6.69, 1.08, 0.18], [3.9, 10.14, 10.13], [4.08, 2.21, 6.42], [9.54, 1.14, 5.68], [6.6, 6.81, 3.09], [4.34, 6.39, 9.26], [0.85, 5.6, 10.43], [9.86, 8.88, 3.47], [7.47, 5.09, 10.57]], "Mg": [[8.83, 4.53, 4.98], [2.0, 7.68, 4.35], [4.32, 3.17, 10.06]], "O": [[2.96, 6.31, 0.38], [2.53, 9.16, 0.51], [1.26, 5.18, 6.27], [7.16, 6.89, 9.44], [6.46, 2.05, 2.08], [5.01, 0.47, 6.66], [9.08, 3.03, 6.29], [7.96, 3.96, 1.44], [9.12, 10.46, 4.39], [6.04, 10.16, 9.87], [8.52, 9.0, 10.18], [7.7, 10.45, 2.08], [9.6, 5.63, 0.34], [4.79, 2.52, 4.46], [5.18, 5.18, 3.12], [7.59, 0.79, 6.39], [9.22, 7.89, 1.82], [9.11, 1.95, 2.78], [3.83, 3.41, 1.44], [3.15, 7.43, 2.6], [2.08, 2.94, 6.09], [2.9, 1.28, 10.23], [10.29, 10.24, 1.83], [2.41, 3.58, 3.69], [0.18, 4.98, 8.62], [7.75, 8.43, 3.93], [1.54, 8.33, 6.58], [3.17, 9.75, 8.26], [2.49, 0.11, 5.83], [0.74, 2.1, 8.91], [0.57, 1.42, 4.37], [6.31, 2.47, 9.58], [7.39, 3.43, 4.09], [3.87, 8.56, 5.88], [4.73, 8.1, 10.18], [0.11, 10.44, 9.7], [7.31, 5.21, 6.05], [5.98, 8.69, 2.23], [8.87, 1.47, 8.61], [6.44, 8.97, 6.43], [6.11, 10.53, 4.32], [5.6, 6.87, 4.92], [2.55, 5.82, 4.27], [0.74, 2.09, 1.02], [4.81, 0.56, 1.03], [1.17, 9.49, 3.99], [3.59, 2.97, 8.21], [7.96, 4.59, 8.61], [10.21, 4.24, 3.66], [2.01, 3.78, 10.12], [8.66, 1.23, 0.38], [0.06, 7.14, 3.93], [5.34, 4.91, 10.02], [2.78, 0.79, 3.22], [5.38, 6.87, 7.49], [1.11, 4.83, 1.77], [0.49, 7.47, 9.41], [10.61, 0.33, 7.09], [3.9, 4.5, 5.9], [0.86, 7.38, 1.23], [8.26, 5.88, 3.48], [5.92, 3.08, 6.72], [9.43, 6.99, 6.99], [6.73, 6.5, 1.12], [2.59, 5.84, 8.45]], "Si": [[10.35, 0.83, 8.62], [6.32, 10.56, 5.98], [6.89, 9.62, 3.23], [9.1, 0.63, 1.78], [7.71, 2.93, 2.62], [2.48, 7.71, 1.18], [1.58, 2.2, 10.36], [2.37, 4.46, 5.21], [1.76, 0.26, 4.34], [2.74, 9.43, 6.75], [5.28, 7.82, 6.16]], "Zr": [[6.77, 8.37, 0.11], [5.72, 4.4, 5.04], [7.69, 6.37, 7.57], [4.35, 1.87, 2.58]]}}, "density": {"method": "The volume that VASP's r²SCAN+rVV10 gave after the learned potential's quench.", "known_error": "It was 4% from the measured density (root mean square) in 45 oxide glasses and dense films.", "g_per_cm3": 6.31}, "thermal_conductivity": {"method": "Calculated by the harmonic theory of Allen and Feldman, in r²SCAN+rVV10 without spin, by our plane-wave PAW DFT code. That relaxed the cell's atoms again at its volume, to 0.003 eV/Å, and found its force constants by perturbation theory, at 500 eV and Γ. They were interpolated to 4×4×4 wavevectors, with the long-ranged forces of the Born charges. A mode's diffusivity sums its couplings to the others by the heat flux, and we gave that sum's delta function a Gaussian's standard deviation of 1.3 meV, which is four spacings of the lower half of the modes. The modes have Bose–Einstein statistics, and the structure is frozen at every temperature. Anharmonicity, the long free paths of sound waves, any electrons' heat and a film's interfaces are left out.", "known_error": "It usually reads low, and it failed its check on films. For about 55 bulk oxide glasses at room temperature, it gave a median 0.8 of the measured value, and 0.65 to 1.1 for eight in ten. About a quarter of those were measured as diffusivities, which we multiplied by our own heat capacities. For 19 oxide and nitride films the median was 0.8 too, but that range was 0.5 to 1.6, and it predicted the changes between one laboratory's films no better than assuming none. In–Zn and In–Ga–Zn oxides read 0.45 to 0.75, and no oxide of Hf or Zr could be checked. Other temperatures are nearly unchecked, and the cold values can be much lower still, as Si₃N₄'s was at 100 K.", "at_300_k_w_per_m_k": 0.733, "along_x_y_and_z_at_300_k_w_per_m_k": [0.685, 0.751, 0.763], "by_temperature_w_per_m_k": {"100 K": 0.351, "150 K": 0.491, "200 K": 0.597, "250 K": 0.675, "300 K": 0.733, "400 K": 0.809, "500 K": 0.854, "600 K": 0.881}}, "dielectric_response": {"method": "Perturbation theory in r²SCAN+rVV10 by our DFT code, on a shifted 2×2×2 mesh, with the ions' part from the harmonic modes at Γ. One soft mode can dominate that part in a cell.", "known_error": "These weren't themselves checked against measurements. In 356 oxide cells both constants were a median 2% above those of a method in VASP, whose static constant erred by about 25% against measured oxides. That one was 1.6 to 1.8 times too high for five of nine films with much La or Zr, and only 0.4 to 0.6 of the four highest measured constants, those of Nb₂O₅, SrTa₂O₆, LaLuO₃ and a bismuth borate.", "electronic_dielectric_constant": 3.59, "static_dielectric_constant": 14.7, "mean_born_charges_e": {"Hf": 4.72, "Mg": 2.24, "O": -2.17, "Si": 3.54, "Zr": 4.91}}, "run_times": ["r²SCAN+rVV10 relaxation, perturbation theory with a field and Allen–Feldman sums in our DFT code (99 atoms): 541 s on 16 vCPUs (AMD EPYC)."]}